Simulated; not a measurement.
{"formula": "MgIn2IrO6", "space_group": "R3", "property": "orbital make-up of the electronic states", "method": {"name": "r²SCAN, with Löwdin's projections of the states", "program": "our DFT code", "known_error": "In our tests on 61 crystals, our DFT code and VASP agreed within 0.05 eV on a centre and 1 point on a share nine times in ten, but another choice of orbitals often changes a share by 10 to 60% of itself, and typically moves a centre by 0.1 eV, or by 0.3 for an early metal's d and 0.7 for a metal's p."}, "notes": ["Our DFT code projects the states on free atoms' orbitals, made orthogonal by Löwdin's method, and our own script averages over energy, so counts and shares are approximate.", "A shell's centre is the mean energy of the middle 80% of its filled states, over all its element's atoms, and its marks are the means around their 10% and 90% points. Its count includes its share of the bonds, so a formally empty shell has one too.", "What a shell has below the lowest energy that is counted, as in the 2s bands of N, O and F, is left out, so its count can be short.", "Energies are from the valence-band top, and states are counted down to −12 eV, or −17 for In 5s. A shell may have gaps between its marks, so its centre is a mean and needn't be a level. Weight in a distant band can pull a mark far out, and the centre too.", "The shares of the highest filled and the lowest empty state are means over any states that are degenerate with them. Those within 0.3 eV can differ, since a flatter band nearby can outweigh that state.", "The rest of the states lies in shells that aren't named, such as most elements' outer s, or in no orbital, as between the atoms. Most metals' empty p shells aren't projected on, so their neighbours' counts and shares take in part of that weight.", "These states are calculated without spin–orbit coupling, which would split In 5p and Ir 5d, and could mix or swap the make-up of the band edges.", "The remaining notes are on the crystal's structure and ground state.", "The ground state's two gaps alone don't show whether spin–orbit coupling has inverted the bands.", "The magnetic orders were compared without spin–orbit coupling, which is strong on Ir, and can change which is lowest.", "r²SCAN can choose the wrong magnetic order, or give one to a crystal that really has none."], "caution": "The crystal's structure or ground state is in some doubt; see the notes after the results.", "structure": {"cell": {"a": 5.352, "c": 14.024}, "sites": [["Mg", "3a", 0, 0, 0], ["In", "3a", 0, 0, 0.2147], ["In", "3a", 0, 0, 0.7204], ["Ir", "3a", 0, 0, 0.5092], ["O", "9b", 0.0124, 0.3804, 0.7693], ["O", "9b", 0.0233, 0.7189, 0.6002]], "relaxed_in": "r²SCAN", "starting_structure": "a calculated one from the Alexandria database"}, "values": {"filled_shells": {"In 5s": {"electrons_per_atom": 0.6, "centre_eV": -6.16, "lower_mark_eV": -7.6, "upper_mark_eV": -2.2}, "In 5p": {"electrons_per_atom": 0.7, "centre_eV": -4.87, "lower_mark_eV": -6.8, "upper_mark_eV": -2.3}, "Ir 5d": {"electrons_per_atom": 6.7, "centre_eV": -3.28, "lower_mark_eV": -6.9, "upper_mark_eV": -0.3}, "O 2p": {"electrons_per_atom": 5.0, "centre_eV": -4.04, "lower_mark_eV": -6.7, "upper_mark_eV": -2.0}}, "shares_within_0.3_eV_of_the_valence_band_top_percent": {"Ir 5d": 59, "O 2p": 36, "In 5p": 2, "In 5s": 1, "the rest": 2}, "shares_within_0.3_eV_of_the_conduction_band_bottom_percent": {"Ir 5d": 65, "O 2p": 30, "In 5s": 2, "In 5p": 2, "the rest": 2}, "shares_of_the_highest_filled_state_percent": {"Ir 5d": 56, "O 2p": 41, "In 5p": 1, "the rest": 2}, "shares_of_the_lowest_empty_state_percent": {"Ir 5d": 67, "O 2p": 26, "In 5p": 2, "In 5s": 2, "the rest": 2}}, "ground_state": {"method": "r²SCAN", "program": "our DFT code", "energy_above_hull_meV_per_atom": 98, "magnetic_order": "antiferromagnetic"}, "notes_on_the_results": {"notes": ["The remaining notes are on the crystal's structure and ground state.", "A distortion to a lower symmetry strains the crystal by up to 1.0% and shifts atoms by up to 0.03 Å, which is averaged out in the structure that is given.", "Without a U, the gap in r²SCAN of a compound with moments on an open d shell can be several times too narrow."]}, "run_times": {"this_property": ["Our DFT code, r²SCAN single point with density of states (20 atoms, 147 k-points, 864-point k-mesh for the density of states, spin-polarised): 2.5 min on 16 vCPUs (AMD EPYC)."]}}